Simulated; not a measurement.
{"step": "HCOOH* → HCOO* + H*", "covered_by": "tmm*, 3 in the cell, or 2.2 a nm²", "abbreviations": {"tmm": "trimethylenemethane, C4H6"}, "face": "Ru(10-15)", "about": "Part of a network of reactions for the thermal atomic layer deposition of Ru on itself. The slab was cut from the crystal at rev-vdW-DF2's lattice (a = 2.711, c = 4.276 Å), and is 7.2 Å thick, with its lowest 50% of atoms held. It has narrow (0001) terraces, between steps of both close-packed sorts. In rev-vdW-DF2's tests of this slab with Cl, CO and an adatom, a finer k-mesh than the energies' moved an energy of adsorption by up to 0.01 eV (0.6%), a wider cell (where the site was the same) by 0.01 eV (0.6%), and more held layers by 0.13 eV (7.0%), where the percentages are of those energies' mean size.", "method": "Plane-wave PAW DFT in our DFT code. rev-vdW-DF2 made the structures and vibrations, from starts that learned potentials proposed, and r²SCAN+rVV10, optB88-vdW and RPBE are single points on those structures. optB88-vdW is close kin to rev-vdW-DF2, so their agreement shows little. RPBE has no dispersion, so it binds large fragments too weakly, to the slab and to each other. A star marks what is adsorbed. Energies are electronic, with no zero-point energy unless they say so. PET-MAD ran with D3 dispersion. The slab is Ru80, with its lowest 40 atoms held, in a cell of 1.35 nm² by 25 Å, with a dipole correction. Its k-mesh is 2×2 shifted for structures and 3×3 for energies, which are extrapolated from a Gaussian smearing of 0.2 eV. Each energy had a search for lower electronic states. rev-vdW-DF2's also tested for a magnet, and the other methods have spin only where it found one. In a bond or a structure the slab's atoms are marked (s) and the layer's (l), and z is from the slab's highest atom under the layer alone. Atoms count as bonded within 1.22 times the sum of their covalent radii plus 0.1 Å, and hollows of different stacking aren't told apart. Wavenumbers are with the slab held still, so by the reduced mass the stretch of a bond to one of its atoms is too low, by up to about half where that atom is much the lighter. The layer is held still too, so the stretch of a heavy atom's bond to one of its light atoms can be several times too low. The layer's copies are spectators, and whatever the equation names is added to them. Every structure has that same count, which stay whole on the slab but are arranged anew, and its energy is taken against the layer alone, as its own search arranged it, which needn't be the lowest way. What is added can squeeze the spectators into the rest of a small cell, which can cost more than on a wide face at this coverage. Only a metal atom that is added, bare or in a complex, may bond to spectators, and not if one of its ligands is their like. Any other bond to one counts as another species, and so as another step. Whether such a layer would form, or last at a process's temperature, isn't tested here. Each reactant and product is at its lowest found, in a cell of its own with the whole layer.", "the_layer_alone_in_rev-vdW-DF2": {"copies_by_their_bonds": {"C to 1 Ru (×4)": 2, "C to 1 Ru (×3)": 1}}, "search": "The learned potential PET-MAD began 18 scans and 40 guesses with the bonds half made, tried tops in 112 further arrangements of the spectators, and refined the lowest. DFT tried 3 of its lowest paths, and a lower one may exist. Moves between sites, of the spectators too, are taken to be faster than the step.", "known_errors": ["Against 15 barriers of small molecules on Ru, Rh, Ir and NiAl, derived from measurements (three are those of functionals that match molecular beams, one of them RPBE), the mean absolute error was 0.41 eV (46% of the mean size) in rev-vdW-DF2, 0.50 (55%) in r²SCAN+rVV10, 0.35 (39%) in optB88-vdW and 0.16 (18%) in RPBE. On average rev-vdW-DF2 put the 7 from the gas 0.56 eV (77%) too low, the 5 splittings on the surface 0.29 eV (31%) too low and the 3 recombinations 0.28 eV (22%) too high. In rev-vdW-DF2, 29 differences between them of over 0.2 eV (0.87 on average) were 58% off, and 86% had the right sign. So rev-vdW-DF2 missed our pass mark (0.2 eV and 25%, with differences under 50% off and 85% right in sign). RPBE met it. Trends between faces are barely tested. No measured case had a halogen, a precursor or a large ligand, or was on Mo or a silicide.", "That check is of clean faces. Among spectators only two values were checked, water's binding among O on Ru and CO's barrier to burning among O on Rh (with 0.44 of a layer, against the measured 0.5), and the mean absolute error was 0.18 eV (20% of the mean size) in rev-vdW-DF2, 0.33 (37%) in r²SCAN+rVV10, 0.18 (21%) in optB88-vdW and 0.27 (30%) in RPBE. These are too few for a pass.", "A lower arrangement may exist. A fragment that is no step's reactant has seldom had such a start.", "Of 161 random states and tops on covered faces, a search twice as long from another seed found one lower by over 0.1 eV for 29 (18%), by 1.12 eV at most, and only a higher one for 25. It found one for 1 of the 2 that had none.", "In 14 random cases with no spin in the narrower cells, VASP's r²SCAN+rVV10 gave the saddles' heights over their two ends within 0.008 eV of this program's on average (1.0% of their mean size), and 0.04 eV at worst."], "outcome": "The top is a saddle that was converged on DFT's forces, with a negative curvature along its mode. DFT relaxations from its two sides gave the structures before and after it. Those could stop at 0.05 eV/Å, so either may be a shelf and no true minimum.", "top_above_the_reactants_eV": {"covered": {"r²SCAN+rVV10": 0.83, "optB88-vdW": 0.64, "RPBE": 0.43}, "clean": {"rev-vdW-DF2": 0.47, "r²SCAN+rVV10": 0.6, "optB88-vdW": 0.44, "RPBE": 0.38}}, "top_above_the_free_molecule_eV": {"covered": {"r²SCAN+rVV10": -0.7, "optB88-vdW": -0.64, "RPBE": 0.05, "signs": "differ, but only by RPBE's"}, "clean": {"rev-vdW-DF2": -0.83, "r²SCAN+rVV10": -1.0, "optB88-vdW": -0.85, "RPBE": -0.14}}, "top_above_the_products_eV": {"covered": {"r²SCAN+rVV10": 2.29, "optB88-vdW": 2.15, "RPBE": 2.1}, "clean": {"rev-vdW-DF2": 1.73, "r²SCAN+rVV10": 1.92, "optB88-vdW": 1.74, "RPBE": 1.72}}, "reaction_energy_eV": {"covered": {"rev-vdW-DF2": -1.43, "r²SCAN+rVV10": -1.47, "optB88-vdW": -1.5, "RPBE": -1.67, "range": "0.24 eV, 16% of their mean size (0.07 eV without RPBE)", "signs": "agree"}, "clean": {"rev-vdW-DF2": -1.26, "r²SCAN+rVV10": -1.32, "optB88-vdW": -1.31, "RPBE": -1.34}}, "rise_of_the_top_from_the_clean_face_eV": {"r²SCAN+rVV10": 0.29, "optB88-vdW": 0.21, "RPBE": 0.19, "signs": "agree"}, "rates": {"about": "By transition-state theory, at kT/h over the highest in free energy of the top and the two sides, with no tunnelling, diffusion or count of equivalent paths. Where two fragments meet, a constant is per site, and is to be multiplied by both coverages. The adsorbate's atoms vibrate harmonically on a rigid slab, with imaginary modes and those under 50 cm⁻¹ raised to that, which understates the entropy of what is loosely bound. They leave out the layer's own vibrations and the entropy of its arrangements.", "°C": [200, 300, 400], "forward": {"rev-vdW-DF2_zero_point_change_to_the_top_eV": -0.19, "rev-vdW-DF2_prefactor_over_the_top_at_300_°C_per_s": "2.9e+13", "log10_rate_constant_per_s": {"rev-vdW-DF2": [7.9, 8.9, 9.7], "r²SCAN+rVV10": [6.6, 7.9, 8.8], "optB88-vdW": [8.5, 9.5, 10.1], "RPBE": [10.8, 11.4, 11.7], "range": [4.2, 3.5, 2.9], "range_without_RPBE": [1.9, 1.6, 1.3]}}, "backward": {"rev-vdW-DF2_zero_point_change_to_the_top_eV": -0.1, "rev-vdW-DF2_prefactor_over_the_top_at_300_°C_per_s": "2.6e+13", "log10_rate_constant_per_s": {"rev-vdW-DF2": [-8.3, -4.5, -1.7], "r²SCAN+rVV10": [-10.1, -5.9, -3.0], "optB88-vdW": [-8.5, -4.6, -1.9], "RPBE": [-8.0, -4.2, -1.5], "range": [2.1, 1.7, 1.5], "range_without_RPBE": [1.8, 1.4, 1.3]}}, "from_the_gas": {"about": "Of an ideal gas that is trapped at every collision, and then either leaves or takes this step, on 15 sites a nm². It assumes a free way to where the path begins, which may be a ready hole in the layer, so the real chance may be orders of magnitude lower.", "collisions_per_site_and_s_at_10_Pa": [12000.0, 11000.0, 10000.0], "log10_chance_per_collision_if_the_way_in_is_free": {"rev-vdW-DF2": [0.0, 0.0, 0.0], "r²SCAN+rVV10": [0.0, 0.0, 0.0], "optB88-vdW": [0.0, 0.0, 0.0], "RPBE": [-2.5, -2.6, -2.6], "range": [2.5, 2.6, 2.6], "range_without_RPBE": [0.0, 0.0, 0.0]}}}, "in_rev-vdW-DF2": {"apart": {"HCOOH*": "O to 1 Ru (×2); C to 1 Ru", "H*": "H to 2 Ru", "HCOO*": "O to 1 Ru (×2)"}, "along_the_path": {"before": {"eV_against_the_top_on_the_structures_mesh": -0.2, "parting_O4–H5_Å": 1.03, "bonded": "O to 1 Ru"}, "top": {"eV_against_the_top_on_the_structures_mesh": 0.0, "parting_O4–H5_Å": 1.31, "bonded": "O to 1 Ru; H to 1 Ru"}, "after": {"eV_against_the_top_on_the_structures_mesh": -1.49, "parting_O4–H5_Å": 2.65, "bonded": "O to 1 Ru (×2); H to 2 Ru"}}, "at_the_top": {"bonds_to_the_slab_Å": {"O1–Ru(s)": [2.09], "H5–Ru(s)": [2.01]}, "own_bonds_Å": {"O1–C2": 1.26, "C2–H3": 1.11, "C2–O4": 1.28}, "bader_charge_e": -0.37, "bader_charges_e": {"O1": -1.13, "C2": 1.56, "H3": 0.07, "O4": -1.09, "H5": 0.22}, "work_function_eV": {"the_layer_alone": 4.23, "with_it": 4.14}, "wavenumbers_cm-1": "1208i 69 83 107 184 254 312 562 665 891 952 1271 1334 1531 2922", "to_the_nearest_spectators_Å": ["C2–H(l) 2.56", "O4–H(l) 2.56", "O4–H(l) 3.17"], "structure_Å": "O1 0.00 0.00 1.84; C2 -0.91 0.70 2.36; H3 -1.17 0.46 3.41; O4 -1.57 1.66 1.84; H5 -1.33 1.85 0.56; Ru(s) 0.69 -0.11 -0.13; Ru(s) 0.40 2.55 -0.20; H(l) -2.36 -1.23 1.52; H(l) -1.29 4.20 1.97; H(l) -4.08 3.58 1.66"}}, "doubts": ["The barrier to getting through the layer from the gas has no estimate here, and may be what limits this step.", "Some of these results are doubtful; see the notes after them."], "notes_on_the_results": {"doubts": ["In rev-vdW-DF2 1 of 5 starts of HCOOH* didn't stay as they were. The lowest of those became COOH* + H*, 0.45 eV above the given state, which may be short-lived.", "In rev-vdW-DF2 1 of 5 starts of HCOOH* on the clean face didn't stay as they were. The lowest of those became COOH* + H*, 0.36 eV below the given state, which may be short-lived."]}, "run_times": ["a search for a fragment's layers with the learned potential PET-MAD (160 atoms): 4,257 s on 16 vCPUs (AMD EPYC).", "anneals by molecular dynamics, and relaxations with a learned potential, and not DFT (110 atoms): 30 s on one shared H100.", "relaxations with a learned potential, and not DFT (110 atoms): 2 s on one shared H100.", "rev-vdW-DF2 relaxation of a slab in our DFT code, 5 runs (110 atoms): 142 to 605 s each on 16 vCPUs (AMD EPYC, Intel Xeon).", "rev-vdW-DF2 single point on a slab in our DFT code, with a search for lower electronic states, 3 runs (110 to 115 atoms): 81 to 1,626 s each on 16 vCPUs (AMD EPYC, Intel Xeon).", "a search for a fragment's poses with the learned potential PET-MAD (85 atoms): 499 s on 16 vCPUs (AMD EPYC).", "a search for a step's saddles with the learned potential PET-MAD, 2 runs (85 to 115 atoms): 803 to 1,943 s each on 16 vCPUs (AMD EPYC, Intel Xeon).", "a search for a fragment's poses among spectators with the learned potential PET-MAD (115 atoms): 485 s on 16 vCPUs (AMD EPYC).", "rev-vdW-DF2 search for a saddle and its ends in our DFT code, with the learned potential PET-MAD choosing the steps (115 atoms): 3,053 s on 16 vCPUs (Intel Xeon).", "r²SCAN+rVV10 single point on a slab in our DFT code, with a search for lower electronic states, 2 runs (110 to 115 atoms): 295 to 342 s each on 16 vCPUs (AMD EPYC, Intel Xeon).", "optB88-vdW single point on a slab in our DFT code, with a search for lower electronic states, 2 runs (110 to 115 atoms): 73 to 104 s each on 16 vCPUs (AMD EPYC, Intel Xeon).", "RPBE single point on a slab in our DFT code, with a search for lower electronic states, 2 runs (110 to 115 atoms): 45 to 50 s each on 16 vCPUs (AMD EPYC).", "rev-vdW-DF2 force constants of an adsorbate by finite differences in our DFT code (115 atoms): 1,106 s on 16 vCPUs (AMD EPYC)."]}